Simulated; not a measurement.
{"material": "amorphous La₀.₉Ca₀.₁O₁.₂₄N₀.₁₄ on GaN", "family": "amorphous insulators on GaN and silicon carbide", "design": {"channel": "GaN", "host": "La", "guest": "Ca", "share": 0.1, "nitrogen": 0.1}, "what": "band alignment of amorphous La₀.₉Ca₀.₁O₁.₂₄N₀.₁₄ on GaN(0001)", "method": "The line-up is the mean of 10 stacks in r²SCAN, and the insulator's edges are the median of 6 vibrating cells in dielectric-dependent PBE0. All were quenched with the learned potential PET-MAD. The channel's edges are HSE06's, with spin–orbit coupling. The code is our DFT code, but for the channel's lattice and spin–orbit shift and the permittivity, which are VASP's. The interfaces are abrupt, with no interlayer. A stack has a gap if r²SCAN gives it over 0.3 eV at its one k-point. The others are averaged in, and the barriers are unsound if they are the majority. The optical permittivity is from r²SCAN in VASP.", "check_against_measurements": {"summary": "Barriers for holes were compared with 18 photoemission values from three groups, mostly of simple oxides on GaN. A change of insulator within one group's values was 0.63 eV off, against 1.03 eV for predicting no change, but among the metal oxides alone it was hardly better than predicting no change. Barriers for electrons failed the same check (1.6 eV off, no better than no change), and oxynitrides, the interface's own dipole and the other properties are unchecked.", "properties": {"barrier for holes": {"bar": "missed, with an error in a change of 0.63 eV, where 0.5 was allowed and predicting no change gives 1.03", "least_change_taken_as_resolved": "0.65 eV"}}, "failed": {"barrier for electrons": "an error in a change of 1.63 eV, against a bar of 0.50 and 1.60 for predicting no change"}}, "known_limit": "Against 12 measured cases on GaN and SiC, ten of this method's conduction edges were within about 0.8 eV, as often high as low. MgO's was about 3 eV too low, and that of an oxide of Al and Ti 1.5 eV too high. So a change in the barrier for electrons between insulators was no better than predicting none.", "caveats": ["By our own rule, a cell is partly crystallised if its cations' strongest Bragg peak is over half a perfect crystal's. Glassy ones have 0.15 to 0.4 of it, and some lie between.", "The hybrid's gaps of these glasses can miss those of real films by about 2 eV either way. Silica's is 9.9 eV against a measured 8.9 (Afanas'ev and Stesmans, 2000), and MgO's barriers on GaN are 2.3 eV for holes and 0.1 for electrons, against a measured 1.2 and 2.8 (Supardan and colleagues, 2019)."], "against_photoemission": "This very pair wasn't compared. In the check's La₂O₃ on GaN, the barrier for holes is 0.97 eV below one group's measured value. Nitrogen moves the valence edge, and this design may miss by another amount.", "percent_of_stacks_with_a_gap": 100.0, "channel_gap_ev": 3.154, "values": {"electron_barrier_ev": 0.855, "hole_barrier_ev": -0.42, "insulator_gap_ev": 3.589, "density_g_cm3": 5.549, "optical_permittivity": 4.283}, "standard_errors_of_sampling": {"electron_barrier_ev": 0.178, "hole_barrier_ev": 0.118, "insulator_gap_ev": 0.145, "density_g_cm3": 0.103, "optical_permittivity": 0.068}, "partly_crystallised_but_counted_with_the_rest": {"stacks": "2 of 10", "cells_of_the_glass": "1 of 6"}, "definitions": "The barrier for holes is the channel's valence edge less the insulator's, and that for electrons is the insulator's conduction edge less the channel's. By our own rule, the glass's valence edge passes over one filled level for every 20 anions, which in oxides usually puts it 0.2 to 0.7 eV under the highest, and with nitrogen can put it further. Its conduction edge passes over up to as many empty levels that are spread over fewer than ten atoms.", "run_times": ["r²SCAN and HSE06 on the channel's crystal in our DFT code (4 atoms): 11 s on 16 vCPUs (Intel Xeon).", "melt, quench and vibrations of the glass with PET-MAD, 6 runs (93 atoms): 1,504 to 1,628 s each on 4 vCPUs (AMD EPYC).", "r²SCAN relaxation of the glass in our DFT code, 6 runs (93 atoms): 312 to 1,517 s each on 16 vCPUs (Intel Xeon).", "levels of the glass in our DFT code, once with HSE06 and twice with dielectric-dependent PBE0, 6 runs (93 atoms): 301 to 491 s each on 16 vCPUs (AMD EPYC, Intel Xeon).", "melt and quench of the insulator on the channel with PET-MAD, 10 runs (272 atoms): 555 to 3,339 s each on 16 vCPUs (AMD EPYC, Intel Xeon).", "r²SCAN relaxation of the stack in our DFT code, 10 runs (362 atoms): 483 to 1,519 s each on 16 vCPUs (AMD EPYC, Intel Xeon)."]}